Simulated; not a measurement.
{"series": "Si adatoms on faces of Al", "what_changes": "the face", "about": "These values are gathered from the members' own records, and the series may have further members that aren't given here. A pair of members is compared in the methods that have both. The methods disagree on it if two put it in opposite orders, each by more than any stated margin, and it's otherwise too close to tell if one is within that margin. Signs are counted likewise. A percentage is null where the mean size is within the margin. Agreement between methods doesn't show that they're right.", "quantities": [{"quantity": "barrier for hopping, in the easiest direction, in eV", "methods_and_checks": ["Plane-wave PAW in the DFT code. Sites and paths were searched on a learned potential that was corrected to each member's first method, and were converged in every semilocal one, while any hybrid's values are single points. A barrier for hopping is the highest saddle on the lowest route that was found from the adatom's lowest site to a copy of it, less that site's energy. On flat faces, mostly of metals, r²SCAN+rVV10's barriers have a median error of 26% against 87 measurements, which misses our mark of 20%."], "members": [{"member": "Al(100)", "note": "Its own record lists a doubt.", "r²SCAN+rVV10": 1.0, "PBEsol": 0.917, "RPBE": 0.875}, {"member": "Al(110)", "r²SCAN+rVV10": 0.814, "PBEsol": 0.759, "RPBE": 0.741}, {"member": "Al(111)", "r²SCAN+rVV10": 0.056, "PBEsol": 0.035, "RPBE": 0.055}], "agreement": {"margin": 0.02, "all methods": {"on_each_member's_sign": {"agree": 3, "disagree": 0}, "on_each_pair's_order": {"agree": 3, "disagree": 0}}, "PBEsol against r²SCAN+rVV10": {"on_each_member's_sign": {"agree": 3, "disagree": 0}, "on_each_pair's_order": {"agree": 3, "disagree": 0}, "mean_difference": -0.053, "mean_absolute_difference_as_percent_of_the_mean_size": 8.5, "mean_absolute_difference_in_changes_between_members_as_percent_of_their_mean_size": 6.6}, "RPBE against r²SCAN+rVV10": {"on_each_member's_sign": {"agree": 3, "disagree": 0}, "on_each_pair's_order": {"agree": 3, "disagree": 0}, "mean_difference": -0.0663, "mean_absolute_difference_as_percent_of_the_mean_size": 10.6, "mean_absolute_difference_in_changes_between_members_as_percent_of_their_mean_size": 13.1}}}, {"quantity": "barrier for exchange with a surface atom, in eV", "methods_and_checks": ["Plane-wave PAW in the DFT code. Sites and paths were searched on a learned potential that was corrected to each member's first method, and were converged in every semilocal one, while any hybrid's values are single points. In an exchange the adatom takes a surface atom's place, and that atom becomes the adatom. On flat faces, mostly of metals, r²SCAN+rVV10's barriers have a median error of 26% against 87 measurements, which misses our mark of 20%."], "members": [{"member": "Al(100)", "note": "Its own record lists a doubt.", "r²SCAN+rVV10": 0.612, "PBEsol": 0.381, "RPBE": 0.404}, {"member": "Al(110)", "r²SCAN+rVV10": 0.953, "PBEsol": 0.833, "RPBE": 0.813}], "agreement": {"margin": 0.02, "all methods": {"on_each_member's_sign": {"agree": 2, "disagree": 0}, "on_each_pair's_order": {"agree": 1, "disagree": 0}}, "PBEsol against r²SCAN+rVV10": {"on_each_member's_sign": {"agree": 2, "disagree": 0}, "on_each_pair's_order": {"agree": 1, "disagree": 0}, "mean_difference": -0.175, "mean_absolute_difference_as_percent_of_the_mean_size": 22.4, "mean_absolute_difference_in_changes_between_members_as_percent_of_their_mean_size": 32.6}, "RPBE against r²SCAN+rVV10": {"on_each_member's_sign": {"agree": 2, "disagree": 0}, "on_each_pair's_order": {"agree": 1, "disagree": 0}, "mean_difference": -0.174, "mean_absolute_difference_as_percent_of_the_mean_size": 22.2, "mean_absolute_difference_in_changes_between_members_as_percent_of_their_mean_size": 19.9}}}, {"quantity": "adsorption energy, in eV", "methods_and_checks": ["Plane-wave PAW in the DFT code. Sites and paths were searched on a learned potential that was corrected to each member's first method, and were converged in every semilocal one, while any hybrid's values are single points. An adsorption energy is from the clean slab and the free atom, and is negative where the atom binds. Against 26 measured adsorption energies of metal atoms, nearly all on metals, r²SCAN+rVV10's median error is 26% (0.53 eV; always guessing the measured median gives 15%), and it binds too strongly in 21. That misses our mark of 10%."], "members": [{"member": "Al(100)", "note": "Its own record lists a doubt.", "r²SCAN+rVV10": -4.636, "PBEsol": -4.812, "RPBE": -4.184}, {"member": "Al(110)", "r²SCAN+rVV10": -4.995, "PBEsol": -5.216, "RPBE": -4.494}, {"member": "Al(111)", "r²SCAN+rVV10": -4.12, "PBEsol": -4.356, "RPBE": -3.751}], "agreement": {"margin": 0.02, "all methods": {"on_each_member's_sign": {"agree": 3, "disagree": 0}, "on_each_pair's_order": {"agree": 3, "disagree": 0}}, "PBEsol against r²SCAN+rVV10": {"on_each_member's_sign": {"agree": 3, "disagree": 0}, "on_each_pair's_order": {"agree": 3, "disagree": 0}, "mean_difference": -0.211, "mean_absolute_difference_as_percent_of_the_mean_size": 4.6, "mean_absolute_difference_in_changes_between_members_as_percent_of_their_mean_size": 6.9}, "RPBE against r²SCAN+rVV10": {"on_each_member's_sign": {"agree": 3, "disagree": 0}, "on_each_pair's_order": {"agree": 3, "disagree": 0}, "mean_difference": 0.441, "mean_absolute_difference_as_percent_of_the_mean_size": 9.6, "mean_absolute_difference_in_changes_between_members_as_percent_of_their_mean_size": 15.1}}}]}